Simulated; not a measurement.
{"formula": "BaIn2ThCl8", "space_group": "Pmmm", "property": "spin–orbit splittings at the band edges", "method": {"name": "r²SCAN with spin–orbit coupling", "program": "dft", "known_error": "In our tests on 11 semiconductors with no atom heavier than tellurium, r²SCAN's split-off energies were typically 5% under the measured ones (in Carrier and Wei, arXiv:cond-mat/0403409), while its gaps are usually too narrow, and its spin splittings have had only one test against measurement (Sakano et al., arXiv:1205.3005)."}, "notes": ["The bands, and so the gap, were made self-consistent with spin–orbit coupling, with no atom moved.", "The crystal has an inversion, which with time reversal keeps every level twofold, so no band's spins are split.", "Coordinates of k are in the reciprocal axes of the conventional cell.", "The remaining notes are on the crystal's structure and ground state.", "The gap of a halide in r²SCAN+rVV10 is typically 25 to 35% too narrow, by our tests."], "structure": {"cell": {"a": 4.908, "b": 7.512, "c": 9.9}, "sites": [["Ba", "1a", 0, 0, 0], ["In", "2t", 0.5, 0.5, 0.2416], ["Th", "1c", 0, 0, 0.5], ["Cl", "2o", 0.5, 0.2521, 0], ["Cl", "2p", 0.5, 0.207, 0.5], ["Cl", "4u", 0, 0.223, 0.2771]], "relaxed_in": "r²SCAN+rVV10", "starting_structure": "a calculated one from the Alexandria database"}, "values": {"r²SCAN_gap_without_the_coupling_eV": 2.59, "r²SCAN_gap_with_the_coupling_eV": 2.51, "valence_top_at": "zone-boundary point k = (0, 0.5, 0)", "conduction_bottom_at": "zone-boundary point k = (0.5, 0, 0.5)", "valence_spin_splitting_meV": 0, "valence_spin_splitting_coefficient_α_eV_Å": 0, "conduction_spin_splitting_meV": 0, "conduction_spin_splitting_coefficient_α_eV_Å": 0}, "ground_state": {"method": "r²SCAN+rVV10", "program": "dft", "energy_above_hull_meV_per_atom": 62, "magnetic_order": "none"}, "notes_on_the_results": {"notes": ["Without the coupling, neither edge is a threefold level that lies clear of the other bands, so no split-off energy is given."]}, "run_times": {"this_property": ["r²SCAN single point, 2 runs (12 atoms): 14 s (45 k-points) and 30 s (108 k-points) on 4 vCPUs (Intel Xeon).", "r²SCAN single point with band energies (12 atoms, 45 k-points, bands at 56 k-points): 5 s on 16 vCPUs (AMD EPYC).", "r²SCAN single point with band energies (12 atoms, 45 k-points, bands at 19 k-points): 23 s on 4 vCPUs (Intel Xeon).", "r²SCAN+SOC single point with band energies (12 atoms, 45 k-points, with a search for the band edges over many further k-points): 33 s on 16 vCPUs (Intel Xeon).", "Together these used 15 vCPU-minutes."]}}